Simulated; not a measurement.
{"series": "Loss of X from SnEtX3 as a radical, in the gas", "what_changes": "the ligand X", "about": "These values are gathered from the members' own records, and the series may have further members that aren't given here. A pair of members is compared in the methods that have both. The methods disagree on it if two put it in opposite orders, each by more than any stated margin, and it's otherwise too close to tell if one is within that margin. Signs are counted likewise. A percentage is null where the mean size is within the margin. Agreement between methods doesn't show that they're right.", "quantities": [{"quantity": "the reaction's enthalpy at 298 K, in kJ/mol", "methods_and_checks": ["Single points, in Gaussian bases, on PBE0-D3(BJ) structures, with shared vibrational and spin–orbit terms. CCSD(T) is in a triple-zeta basis, with MP2's correction to quadruple zeta. A member may never have been made. The check that follows covers only the members that are marked as within it. On 36 measured main-group bond enthalpies (nearly all to H, halogens or alkyls, and none of them to Ga or In), ωB97M-V is off by a mean of 10 kJ/mol (3.1%), and passes the marks that were set beforehand."], "members": [{"member": "SnH3Et (X = H)", "note": "It's within the check.", "ωB97M-V": 317.2, "PBE0-D3(BJ)": 305.7, "r²SCAN-D4": 305.8, "ωB97M(2)": 319.6, "CCSD(T)": 319.7}, {"member": "SnMe3Et (X = Me)", "note": "It's within the check.", "ωB97M-V": 293.3, "PBE0-D3(BJ)": 283.4, "r²SCAN-D4": 264.2, "ωB97M(2)": 297.5, "CCSD(T)": 293.0}, {"member": "SnEtCl3 (X = Cl)", "note": "It's within the check.", "ωB97M-V": 367.3, "PBE0-D3(BJ)": 360.0, "r²SCAN-D4": 357.1, "ωB97M(2)": 369.6, "CCSD(T)": 362.9}], "agreement": {"margin": 4.0, "all methods": {"on_each_member's_sign": {"agree": 3, "disagree": 0}, "on_each_pair's_order": {"agree": 3, "disagree": 0}}, "PBE0-D3(BJ) against ωB97M-V": {"on_each_member's_sign": {"agree": 3, "disagree": 0}, "on_each_pair's_order": {"agree": 3, "disagree": 0}, "mean_difference": -9.57, "mean_absolute_difference_as_percent_of_the_mean_size": 2.9, "mean_absolute_difference_in_changes_between_members_as_percent_of_their_mean_size": 5.7}, "r²SCAN-D4 against ωB97M-V": {"on_each_member's_sign": {"agree": 3, "disagree": 0}, "on_each_pair's_order": {"agree": 3, "disagree": 0}, "mean_difference": -16.9, "mean_absolute_difference_as_percent_of_the_mean_size": 5.2, "mean_absolute_difference_in_changes_between_members_as_percent_of_their_mean_size": 25.5}, "ωB97M(2) against ωB97M-V": {"on_each_member's_sign": {"agree": 3, "disagree": 0}, "on_each_pair's_order": {"agree": 3, "disagree": 0}, "mean_difference": 2.97, "mean_absolute_difference_as_percent_of_the_mean_size": 0.9, "mean_absolute_difference_in_changes_between_members_as_percent_of_their_mean_size": 2.6}, "CCSD(T) against ωB97M-V": {"on_each_member's_sign": {"agree": 3, "disagree": 0}, "on_each_pair's_order": {"agree": 3, "disagree": 0}, "mean_difference": -0.733, "mean_absolute_difference_as_percent_of_the_mean_size": 0.7, "mean_absolute_difference_in_changes_between_members_as_percent_of_their_mean_size": 9.3}}}, {"quantity": "the length of the bond that breaks, in Å", "methods_and_checks": ["Relaxed in PBE0-D3(BJ), in the DFT code. On 33 measured gas-phase bond lengths, PBE0-D3(BJ) is off by a mean of 0.009 Å (0.5%), and passes the marks that were set beforehand."], "members": [{"member": "SnH3Et (X = H)", "PBE0-D3(BJ)": 1.713}, {"member": "SnMe3Et (X = Me)", "PBE0-D3(BJ)": 2.151}, {"member": "SnEtCl3 (X = Cl)", "PBE0-D3(BJ)": 2.317}]}]}